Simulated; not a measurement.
{"formula": "Zr2TiNi4As4", "space_group": "Pm", "property": "plasma frequency and Fermi velocity", "method": {"name": "r²SCAN", "program": "The DFT code and BoltzTraP2 26.3.1", "known_error": "In our tests on 28 metals, its plasma frequencies missed the measured ones by 13% in the median and were mostly too high, most of all in the magnets Fe and FeSn, at 1.7 and 2.6 times the measured."}, "notes": ["BoltzTraP2 interpolated the bands from 865 irreducible k-points. The sums over the Fermi surface are at 300 K, without spin–orbit coupling. The plasma frequency is Drude's, unscreened. All electrons are taken to have one mean free path λ, which isn't calculated. Correlations that make electrons heavier are left out."], "caution": "Some of these results are doubtful; see the notes after them.", "structure": {"cell": {"a": 6.308, "b": 3.769, "c": 7.176, "beta": 90.12}, "sites": [["Zr", "1a", 0, 0, 0], ["Zr", "1b", 0.0592, 0.5, 0.6194], ["Ti", "1a", 0.5086, 0, 0.1287], ["Ni", "1a", 0.3881, 0, 0.7494], ["Ni", "1a", 0.9063, 0, 0.3699], ["Ni", "1b", 0.1644, 0.5, 0.2515], ["Ni", "1b", 0.6782, 0.5, 0.871], ["As", "1a", 0.3012, 0, 0.4252], ["As", "1a", 0.7534, 0, 0.6785], ["As", "1b", 0.3061, 0.5, 0.9388], ["As", "1b", 0.7732, 0.5, 0.2088]], "relaxed_in": "r²SCAN", "starting_structure": "a calculated one from the Open Quantum Materials Database"}, "values": {"plasma_frequency_eV": 0.96, "rms_fermi_velocity_1e5_m_per_s": 1.88, "resistivity_times_mean_free_path_1e-16_ohm_m2": 109, "lowest_plasma_frequency_eV": 0.71, "highest_plasma_frequency_eV": 1.15, "resistivity_times_mean_free_path_along_best_axis_1e-16_ohm_m2": 77.6, "resistivity_times_mean_free_path_along_worst_axis_1e-16_ohm_m2": 185}, "ground_state": {"method": "r²SCAN", "program": "dft", "energy_above_hull_meV_per_atom": 28, "magnetic_order": "none"}, "notes_on_the_results": {"notes": ["The plasma frequency is 1.15 eV along b, 0.99 at 18° from [10−1] and 0.71 at 23° from the normal to the bc plane, with a root mean square of 0.96. On their own k-mesh, these sums have 0.16 states per eV and atom at the Fermi level.", "The resistivity times λ is 77.6 × 10⁻¹⁶ Ω m² along b, 108 at 17° from [10−1] and 185 at 24° from the normal to the bc plane, with a harmonic mean of 109.", "In this method it has few carriers, whose number rests on a slight overlap of the bands, so these figures are only rough."]}, "run_times": {"this_property": ["r²SCAN single point with band energies, 5 runs (11 atoms, 270 k-points): from 19 s (bands at 130 k-points) to 52 s (bands at 865 k-points) on 16 vCPUs (AMD EPYC), summing to 2.6 min.", "BoltzTraP2, band interpolation and Boltzmann transport, 3 runs (11 atoms): from 2 s (5 bands, 341 irreducible k-points) to 4 s (5 bands, 865 irreducible k-points) on 4 vCPUs (AMD EPYC), summing to 9 s.", "Together these used 43 vCPU-minutes."]}}